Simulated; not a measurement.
{"formula": "HfCoP", "space_group": "Pnma", "property": "surface energy and work function", "of": {"face": "(0 0 1)", "termination": "Co, with P at 0.37 Å beneath it as cut"}, "method": {"name": "r²SCAN on a slab", "program": "dft", "known_error": "In our r²SCAN tests, work functions were 0.2 eV too low on average and up to 0.7 (37 faces of 16 crystals), and five elements' mean surface energies within 21% of measurement; compounds' are untested."}, "notes": ["The slab has no spin, so any moment that Co would take up at the face is left out.", "The surface stress is rough: in our test on one face of a metal, it went from 0.8 to 1.9 N/m with the mesh and the thickness.", "The slab is bare and stoichiometric. A learned potential (PET-OMat) chose its cut and starting positions, from which r²SCAN relaxed it. A reconstruction may have been missed, and no other thickness was tried.", "The values leave out spin–orbit coupling."], "structure": {"cell": {"a": 6.241, "b": 3.652, "c": 7.049}, "sites": [["Hf", "4c", 0.0199, 0.25, 0.1832], ["Co", "4c", 0.1382, 0.25, 0.5619], ["P", "4c", 0.273, 0.25, 0.8855]], "relaxed_in": "r²SCAN", "starting_structure": "a calculated one from the Materials Project", "slab": {"atoms": 24, "thickness_A": 14.1, "surface_cell": {"a": 3.65, "b": 6.24, "gamma": 90.0}}}, "values": {"surface_energy_J_per_m2": 2.29, "work_function_eV": 4.14, "tensile_surface_stress_averaged_over_directions_N_per_m": 1.6, "outer_atoms_move_out_from_slab_middle_A": {"Co": -0.29}}, "ground_state": {"method": "r²SCAN", "program": "dft", "energy_above_hull_meV_per_atom": 0, "magnetic_order": "none"}, "notes_on_the_results": {"notes": ["The cut breaks 17.6 Co–P (2.28 Å), 17.6 Hf–Co (2.77 to 2.94 Å), 8.8 Co–Co (2.66 Å), 8.8 Hf–Hf (3.17 Å) and 8.8 Hf–P (2.63 Å) bonds per nm², for the two new faces together."]}, "run_times": {"this_property": ["The learned potential PET-OMat, first guess at the structure, which DFT may not use (12 atoms): 11 s on 4 vCPUs (AMD EPYC).", "The learned potential PET-OMat, screening and relaxations of candidate slabs, 3 runs (at most 112 atoms): from 34 s (1 face) to 3.3 min (13 faces) on 16 vCPUs (AMD EPYC), summing to 4.6 min.", "r²SCAN relaxation in a fixed cell, 3 runs (cell with vacuum): from 33 s (24 atoms, 60 k-points, 6 steps) to 1.9 min (60 atoms, 24 k-points, 5 steps) on 16 vCPUs (AMD EPYC), summing to 3.2 min.", "r²SCAN single point, 6 runs: from 23 s (12 atoms, 1,350 k-points) to 2.1 min (60 atoms, 48 k-points, cell with vacuum) on 16 vCPUs (AMD EPYC), summing to 4.7 min.", "Together these used 3.3 vCPU-hours.", "These runs were for 3 cuts of its faces together."]}}